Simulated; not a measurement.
{"formula": "MnScO3", "space_group": "P6_3cm", "property": "piezoelectric response", "method": {"name": "r²SCAN+U (U = 1.7 eV on Mn), from the Berry phases and stresses of strained cells, the Born charges and the vibrations at Γ, at 0 K, with those charges from Berry phases, and with the electronic permittivity in HSE06, in its magnetic order and averaged over that order's domains", "program": "dft", "known_error": "In our tests of r²SCAN on three crystals like wurtzite, d₃₃ was 2 to 20% from the measured one, and a soft crystal's coefficients, or those whose electrons' and atoms' parts largely cancel, can be much further off; none of those tests was on a magnet."}, "notes": ["Perturbation theory here doesn't take r²SCAN with spin, so the electronic permittivity, on which k² and g rest in part, is HSE06's. In our tests HSE06's electronic permittivity was 5% below the measured one in MnO, and 7 to 25% below PBEsol+U's in four oxides.", "The coefficients are the independent ones of one structural domain, in Voigt's notation, with x along a and y in the plane of a and b. e is for a held strain, and d for a free crystal.", "The remaining notes are on the crystal's structure and ground state.", "In our tests on oxides, the gap in r²SCAN with a U missed measured ones by 0.5 eV on average, and was about as often too wide as too narrow.", "r²SCAN+U can choose the wrong magnetic order, or give one to a crystal that really has none."], "caution": "Some of these results are doubtful; see the notes after them.", "values": {"largest_longitudinal_e_C_per_m2": 0.3, "largest_longitudinal_d_pC_per_N": 1.3, "largest_shear_d_pC_per_N": 3.1, "size_of_hydrostatic_d_pC_per_N": 0.5, "largest_longitudinal_g_mV_m_per_N": 9.2, "largest_thickness_coupling_k2_percent": 0.2, "largest_shear_thickness_coupling_k2_percent": 0.7, "largest_clamped_film_e31f_C_per_m2": 0.37, "largest_harvesting_figure_GPa": 1.0, "e_C_per_m2": {"e15": 0.33, "e31": 0.13, "e33": -0.04}, "d_pC_per_N": {"d15": 3.1, "d31": 0.5, "d33": -0.4}, "elastic_constants_GPa": {"C11": 252, "C12": 156, "C13": 128, "C33": 386, "C44": 108}}, "structure": {"cell": {"a": 5.838, "c": 11.18}, "sites": [["Mn", "6c", 0.3331, 0, 0], ["Sc", "2a", 0, 0, 0.2247], ["Sc", "4b", "1/3", "2/3", 0.2703], ["O", "2a", 0, 0, 0.0319], ["O", "4b", "1/3", "2/3", 0.4736], ["O", "6c", 0.3017, 0, 0.832], ["O", "6c", 0.366, 0, 0.1671]], "relaxed_in": "r²SCAN+U (U = 1.7 eV on Mn)", "starting_structure": "a calculated one from the Materials Project"}, "ground_state": {"method": "r²SCAN+U", "program": "dft", "energy_above_hull_meV_per_atom": 0, "magnetic_order": "ferrimagnetic"}, "notes_on_the_results": {"notes": ["The longitudinal e is largest in size along any direction 56° from c, at +0.30 C/m². Of that, +0.06 comes from the electrons with the atoms held, and +0.24 from the atoms' shifts, to which the vibration at 406 cm⁻¹ (83% O and 12% Mn, by kinetic energy) gives +0.16.", "A plate's most nearly longitudinal thickness vibration has a coupling k² of up to 0.2%, with the plate's normal along any direction 61° from c. Along it, the static permittivity with the cell held is 15.8, and the stiffness against stretching is 292 GPa. A shear thickness vibration's k² is up to 0.7%, with the normal along any direction normal to c. Its motion is along (x, y, z) = (0.00, 0.00, 1.00) if the normal lies along x, with an e of 0.33 C/m² in size and a stiffness at zero field of 108 GPa. The static permittivity along that normal is 15.9.", "In a film that its substrate holds in the plane, the transverse coefficient e₃₁,f, which is the charge on its faces for a stretch in the plane, is up to 0.37 C/m² in size, with the film's normal along any direction 60° from c. With that normal, e₃₁,f is −0.37 C/m² for a stretch along (x, y, z) = (−0.50, 0.00, 0.86) if the normal lies between x and z, against −0.06 for one across that. Of the −0.37, −0.11 comes from the electrons with the atoms held, and −0.26 from the atoms' shifts, to which the vibration at 406 cm⁻¹ (83% O and 12% Mn, by kinetic energy) gives −0.23. The harvesting figure e₃₁,f²/ε is up to 1.0 GPa, with the normal along any direction 60° from c, where the film's relative permittivity is 15.8.", "In size, the largest longitudinal d is 1.3 pC/N, along any direction 57° from c. The largest voltage coefficient g of a plate with electrodes on its faces, which is d over the free crystal's permittivity, both along its normal, is 9.2 mV m/N, along any direction 57° from c. The largest shear coefficient of any cut is 3.1 pC/N in size, with the field along any direction normal to c, and the shear in a plane that contains the field. The hydrostatic coefficient, which is the polarisation that an equal pressure on all sides gives, is 0.5 pC/N in size. For a field along the polar axis, in whichever sense gives the larger result, the least of the three principal strain coefficients is −0.4 pC/N. That is no further from zero than its error of 0.8 pC/N, so its sign isn't settled.", "For comparison, the crystal was relaxed again and calculated wholly in PBEsol, with a U of 3.9 eV on Mn. Its volume there is 0.6% smaller. That gives a largest longitudinal e of 0.33 C/m² and d of 1.5 pC/N. That relaxation, and any run in PBEsol with phonons or Berry phases, count in this record's times, but not in its values."]}, "run_times": {"this_property": ["r²SCAN+U finite-difference Γ-point phonons with their ground state (30 atoms, 81 k-points, spin-polarised): 56 min on 16 vCPUs (AMD EPYC).", "r²SCAN+U single point with Berry-phase polarisation, 58 runs (30 atoms, spin-polarised): from 3.6 min (108 k-points) to 12 min (196 k-points) on 16 vCPUs (AMD EPYC), summing to 6.4 h.", "HSE06 single point (30 atoms, 32 k-points, spin-polarised): 7.1 min on 16 vCPUs (AMD EPYC).", "HSE06 DFPT permittivity and Born charges with their ground state (30 atoms, 32 k-points, spin-polarised): 66 min on 32 vCPUs (AMD EPYC).", "PBEsol+U single point, 2 runs (30 atoms, 32 k-points, spin-polarised): 36 to 37 s each on 4 vCPUs (AMD EPYC).", "PBEsol+U single point (30 atoms, 120 k-points, spin-polarised): 34 s on 16 vCPUs (AMD EPYC).", "PBEsol+U search for the lowest filling of the orbitals (30 atoms, 12 k-points, spin-polarised, light settings): 52 s on 4 vCPUs (AMD EPYC).", "PBEsol+U relaxation (30 atoms, 32 k-points, spin-polarised, 5 steps): 22 s on 16 vCPUs (AMD EPYC).", "PBEsol+U single point with band energies, 2 runs (30 atoms, 120 k-points, spin-polarised): 27 s (bands at 4 k-points) and 52 s (bands at 56 k-points) on 16 vCPUs (AMD EPYC).", "PBEsol+U DFPT Γ-point phonons, permittivity and Born charges with their ground state (30 atoms, 81 k-points, 160-point k-mesh for the field's response in a reduced basis, spin-polarised): 76 min on 32 vCPUs (AMD EPYC).", "PBEsol+U single point with Berry-phase polarisation, 7 runs (30 atoms, 108 k-points, spin-polarised): 2.6 to 4.3 min each on 16 vCPUs (AMD EPYC), summing to 23 min.", "Together these used 202 vCPU-hours."]}}